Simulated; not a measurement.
{"formula": "La2CoN3", "space_group": "Immm", "property": "magnetocrystalline anisotropy and orbital moments", "method": {"name": "r²SCAN with spin–orbit coupling, in the projected form, by second variation, summed by tetrahedra", "program": "dft", "known_error": "On 20 ferromagnetic metals in our tests, given their measured structures and orders, it had the measured easy direction for 16 and the anisotropy constant within a factor of two for 10, but another order can reverse its sign. r²SCAN has no unique form for spins that can tilt. On 60 random magnets with small cells, in the DFT code but with smearing, older PAW data and coarser k-meshes, the spin–orbit part in its multicollinear form, which we trust less, differed from the projected form's by a median of 21%, and had the other sign for 6. In the projected form, second variation came within 10% of self-consistent runs for 56 of the 58 of those that had both."}, "notes": ["The anisotropy field is 2K/M, the magnetic hardness is √(K/μ₀M²), and the bound on the energy product is for a coercivity as large as that field.", "The anisotropy is for 0 K, and includes the dipolar energy. We haven't tested the orbital moments against measurements.", "An element's sites are numbered as they come in the structure.", "The remaining notes are on the crystal's structure and ground state.", "r²SCAN can give a metal moments that are too large, or that the real one lacks, and can choose the wrong order."], "caution": "Some of these results are doubtful; see the notes after them.", "values": {"anisotropy_constant_MJ_per_m3": 0.013, "anisotropy_energy_meV_per_magnetic_atom": 0.0074, "easy_axis": "b", "hard_axis": "a", "direction_is_clear_of_the_k_point_error": true, "anisotropy_field_T": 0.12, "magnetic_hardness_parameter": 0.46, "bound_on_the_energy_product_kJ_per_m3": 15, "spin_magnetisation_T": 0.28, "orbital_moments_μB": {"spins along b": {"Co": 0.073, "N1": -0.005, "N2": 0.003}, "spins along c": {"Co": 0.066, "N1": 0.003, "N2": -0.001}}}, "structure": {"cell": {"a": 3.68, "b": 3.819, "c": 12.615}, "sites": [["La", "4i", 0, 0, 0.3543], ["Co", "2a", 0, 0, 0], ["N", "2d", 0.5, 0, 0.5], ["N", "4i", 0, 0, 0.155]], "relaxed_in": "r²SCAN", "starting_structure": "a calculated one from the Open Quantum Materials Database"}, "ground_state": {"method": "r²SCAN", "program": "dft", "energy_above_hull_meV_per_atom": 0, "magnetic_order": "ferromagnetic"}, "notes_on_the_results": {"notes": ["Spin–orbit coupling is added to the collinear state by second variation. In r²SCAN the spin moments within atomic spheres are Co 1.53, N1 0.24, N2 0.10 μB.", "The easiest direction is b. Spins along c cost 0.007 meV per magnetic atom more, and along a, the hardest, 1.023. The barrier between the first two is K = 0.013 MJ/m³, to within about 0.002 from the k-points and how they are summed.", "In meV per magnetic atom, the energy along c less that along b is made of −0.0073 from spin–orbit coupling in second variation with smearing, −0.0018 from removing the smearing and +0.0165 from the dipolar fields between the atoms (without a sample's shape). Half the change in each element's spin–orbit energy is La −0.0246, Co +0.0043, N −0.0202. That splits what two elements cause together equally between them, and would add up to the first part if second order were exact. Here the shares add up to −0.0404, which is far from it, so they are at best a rough guide to which element causes the anisotropy.", "Orbital moments are means over a site's atoms, projected on orthogonalised (Löwdin) atomic orbitals, in second variation, and positive where parallel to the atom's spin.", "The elements' parts add up to far more than the first part, as second order isn't enough, so second variation may be far off a self-consistent result.", "The dipolar part is summed over the spin density of the run without spin–orbit coupling. It leaves out each atom's field on itself, taking an atom to be all the points that lie nearest to it. With touching spheres as the atoms, it would be +0.0137 meV per magnetic atom, in place of +0.0165.", "In its projected form, r²SCAN sees the spin density only along the direction that is being tested, so a tilt of the spins away from that direction has no exchange field.", "The finest k-mesh has 4,096 points. The directions' energies are summed on it by tetrahedra, which have no smearing but converge more slowly with the k-mesh. The density, the spin and orbital moments and the elements' shares have a Gaussian smearing of 0.1 eV. The PAW data and the cutoff, of 561 eV, are the defaults of the DFT code."]}, "run_times": {"this_property": ["r²SCAN single point (6 atoms, 512 k-points, spin-polarised): 50 s on 4 vCPUs (Intel Xeon).", "NumPy and SciPy, dipolar sum over the spin density: 6 s on 4 vCPUs (Intel Xeon).", "r²SCAN single point with force-theorem magnetic anisotropy, continued from the converged state, 2 runs (6 atoms, 512 k-points, spin-polarised): 1.9 min and 5.5 min (4,096-point k-mesh for the non-self-consistent bands) on 4 vCPUs (Intel Xeon).", "Together these used 33 vCPU-minutes."]}}